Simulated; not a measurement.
{"formula": "Cu2Cr3NbS8", "space_group": "C2", "property": "magnetic moments under pressure", "method": {"name": "r²SCAN, from cells of slightly less and more volume with the shape and atoms relaxed, at 0 K", "program": "dft", "known_error": "In our tests of r²SCAN on three strongly magnetic metals, the net moment's fall with pressure was within 12% of the measured one in two of them, but three times too small in YFe₂, and in 29 crystals whose d ln m/d ln V was 1 or more, another meta-GGA found no magnetic order in half, and typically differed by a factor of two in the rest."}, "notes": ["The remaining notes are on the crystal's structure and ground state.", "r²SCAN can give a metal moments that are too large, or that the real one lacks, and can choose the wrong order."], "caution": "Some of these results are doubtful; see the notes after them.", "values": {"log_moment_slope_with_log_volume": 0.44, "hydrostatic_bulk_modulus_GPa": 95.9}, "structure": {"cell": {"a": 11.997, "b": 7.093, "c": 6.973, "beta": 124.09}, "sites": [["Cu", "4c", 0.1265, 0, 0.8746], ["Cr", "2a", 0, 0.4903, 0], ["Cr", "4c", 0.2497, 0.7416, 0.5016], ["Nb", "2b", 0, 0.5104, 0.5], ["S", "4c", 0.004, 0.7371, 0.2479], ["S", "4c", 0.0089, 0.2551, 0.2563], ["S", "4c", 0.241, 0.4936, 0.259], ["S", "4c", 0.2469, 0.4896, 0.7336]], "relaxed_in": "r²SCAN", "starting_structure": "a calculated one from the Materials Project"}, "ground_state": {"method": "r²SCAN", "program": "dft", "energy_above_hull_meV_per_atom": 0, "magnetic_order": "antiferromagnetic"}, "notes_on_the_results": {"notes": ["With 2% less and more volume (steps of 0.02 in ln V), and the shape and atoms relaxed, in the same magnetic order, the pressure changes by +2.01 and −1.83 GPa, which is a bulk modulus of 95.9 GPa. Each 1% of volume changes a by 0.38%, b by 0.31% and c by 0.37%, and the angles too.", "The integral of the spin density's size, which is 0.73 μB per atom, changes by −0.88% when squeezed and by +0.88% when stretched, so d ln m/d ln V is 0.44.", "Its elastic constants didn't settle whether the structure is mechanically stable, and these results are for it with its symmetry kept.", "The remaining notes are on the crystal's structure and ground state.", "The ground state's bands, in r²SCAN, touch or overlap only slightly, and that functional can close a real gap."]}, "run_times": {"this_property": ["r²SCAN relaxation in a fixed cell, 7 runs (28 atoms, 192 k-points, spin-polarised): from 1.8 min (1 step) to 5.6 min (6 steps) on 16 vCPUs (AMD EPYC), summing to 28 min."]}}